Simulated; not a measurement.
{"material": "amorphous Zn₆₉Hf₂₆Si₅ oxide", "nominal_atomic_percent": {"Hf": 11.26, "O": 56.71, "Si": 2.16, "Zn": 29.87}, "how_its_cells_were_made": "The learned potential PET-MAD-S 1.6 cooled 6 melts of about 100 atoms (starting temperature 3700 to 4400 K) at 82 to 97 K/ps, with its pressure corrected to DFT's, to 45% of their starting temperature, and then to 300 K in a few ps. VASP, in r²SCAN+rVV10 without spin, then relaxed each glass's atoms and volume at 0 K. Springs kept the hot anions from pairing. So fast a quench leaves more disorder than a real glass has, and the composition may really crystallise or unmix.", "cell": "Number 4 of 6. One cell's values scatter about the glass's.", "atoms_in_the_cell": {"Hf": 11, "O": 58, "Si": 3, "Zn": 30}, "structure": {"method": "A learned potential's quench, last relaxed in r²SCAN+rVV10 by our DFT code.", "cubic_cell_side_angstrom": 10.782, "positions_angstrom": {"Hf": [[9.37, 1.94, 7.81], [8.19, 4.01, 4.68], [7.42, 4.46, 7.86], [4.43, 1.38, 7.36], [2.37, 7.02, 9.53], [2.61, 6.21, 6.42], [5.43, 9.08, 0.1], [1.86, 2.97, 9.85], [9.0, 9.46, 9.72], [10.53, 8.41, 1.54], [7.54, 7.21, 5.43]], "O": [[10.66, 10.52, 4.61], [5.96, 7.99, 4.25], [3.81, 3.43, 10.61], [1.43, 9.05, 2.7], [6.84, 0.08, 3.63], [8.37, 9.02, 5.13], [1.15, 1.97, 3.92], [3.39, 8.36, 6.59], [2.88, 2.76, 8.2], [0.01, 9.92, 0.08], [4.29, 2.14, 2.49], [8.28, 0.39, 6.96], [0.03, 2.84, 8.98], [6.5, 7.83, 7.12], [9.4, 6.5, 5.89], [1.86, 1.22, 10.72], [9.23, 1.8, 4.43], [10.49, 6.58, 2.31], [6.3, 8.0, 1.43], [10.42, 2.76, 1.04], [5.56, 3.35, 7.54], [3.44, 9.47, 0.98], [3.77, 9.91, 3.61], [7.96, 2.89, 8.93], [2.05, 4.55, 2.47], [2.17, 9.01, 8.93], [9.0, 9.39, 2.32], [5.64, 0.11, 0.9], [9.46, 8.69, 8.05], [8.58, 4.92, 0.5], [10.04, 4.39, 3.87], [5.54, 10.74, 6.36], [9.15, 7.83, 0.07], [0.25, 1.7, 6.43], [1.25, 6.76, 7.93], [6.44, 2.8, 4.82], [5.37, 4.91, 1.99], [1.34, 4.96, 10.26], [1.56, 7.02, 4.79], [4.32, 7.72, 9.85], [6.91, 5.22, 6.07], [4.01, 5.49, 5.12], [0.94, 9.29, 6.55], [6.62, 2.63, 0.53], [3.63, 2.39, 5.66], [7.64, 5.96, 3.75], [7.88, 3.48, 2.76], [6.4, 5.54, 9.41], [9.03, 0.73, 9.67], [6.96, 9.41, 9.52], [1.39, 7.53, 0.37], [2.91, 0.12, 7.34], [5.24, 1.03, 9.15], [1.4, 4.68, 6.11], [9.05, 5.56, 8.63], [3.69, 5.82, 8.18], [3.59, 7.39, 2.61], [8.76, 3.43, 6.61]], "Si": [[10.73, 1.34, 4.86], [3.06, 8.91, 2.47], [2.34, 9.41, 7.34]], "Zn": [[9.72, 9.66, 6.35], [6.9, 9.72, 7.46], [8.89, 5.51, 2.35], [8.5, 2.91, 1.07], [2.79, 5.96, 3.63], [2.02, 10.08, 10.54], [0.09, 5.71, 4.94], [4.4, 4.14, 8.85], [5.58, 6.65, 2.83], [7.05, 1.38, 9.8], [1.84, 2.9, 6.5], [10.14, 6.86, 7.62], [4.76, 1.71, 0.23], [0.4, 3.36, 2.73], [5.34, 7.01, 8.35], [6.05, 3.01, 2.8], [7.15, 8.97, 2.94], [3.07, 1.89, 3.93], [5.08, 3.98, 5.65], [3.7, 4.01, 1.68], [1.11, 5.78, 1.26], [4.76, 9.14, 5.29], [8.83, 10.66, 3.75], [10.61, 1.07, 0.19], [8.09, 6.46, 10.14], [6.99, 0.98, 5.37], [10.09, 4.47, 9.93], [1.09, 8.92, 4.64], [5.16, 0.29, 2.75], [6.42, 4.58, 0.38]]}}, "density": {"method": "The volume that VASP's r²SCAN+rVV10 gave after the learned potential's quench.", "known_error": "It was 4% from the measured density (root mean square) in 45 oxide glasses and dense films.", "g_per_cm3": 6.54}, "thermal_conductivity": {"method": "Calculated by the harmonic theory of Allen and Feldman, in r²SCAN+rVV10 without spin, by our plane-wave PAW DFT code. That relaxed the cell's atoms again at its volume, to 0.003 eV/Å, and found its force constants by perturbation theory, at 500 eV and Γ. They were interpolated to 4×4×4 wavevectors, with the long-ranged forces of the Born charges. A mode's diffusivity sums its couplings to the others by the heat flux, and we gave that sum's delta function a Gaussian's standard deviation of 0.94 meV, which is four spacings of the lower half of the modes. The modes have Bose–Einstein statistics, and the structure is frozen at every temperature. Anharmonicity, the long free paths of sound waves, any electrons' heat and a film's interfaces are left out.", "known_error": "It usually reads low, and it failed its check on films. For about 55 bulk oxide glasses at room temperature, it gave a median 0.8 of the measured value, and 0.65 to 1.1 for eight in ten. About a quarter of those were measured as diffusivities, which we multiplied by our own heat capacities. For 19 oxide and nitride films the median was 0.8 too, but that range was 0.5 to 1.6, and it predicted the changes between one laboratory's films no better than assuming none. In–Zn and In–Ga–Zn oxides read 0.45 to 0.75, and no oxide of Hf or Zr could be checked. Other temperatures are nearly unchecked, and the cold values can be much lower still, as Si₃N₄'s was at 100 K.", "at_300_k_w_per_m_k": 0.739, "along_x_y_and_z_at_300_k_w_per_m_k": [0.743, 0.725, 0.749], "by_temperature_w_per_m_k": {"100 K": 0.422, "150 K": 0.55, "200 K": 0.637, "250 K": 0.697, "300 K": 0.739, "400 K": 0.79, "500 K": 0.819, "600 K": 0.835}}, "dielectric_response": {"method": "Perturbation theory in r²SCAN+rVV10 by our DFT code, on a shifted 2×2×2 mesh, with the ions' part from the harmonic modes at Γ. One soft mode can dominate that part in a cell.", "known_error": "These weren't themselves checked against measurements. In 356 oxide cells both constants were a median 2% above those of a method in VASP, whose static constant erred by about 25% against measured oxides. That one was 1.6 to 1.8 times too high for five of nine films with much La or Zr, and only 0.4 to 0.6 of the four highest measured constants, those of Nb₂O₅, SrTa₂O₆, LaLuO₃ and a bismuth borate.", "electronic_dielectric_constant": 3.93, "static_dielectric_constant": 16.5, "mean_born_charges_e": {"Hf": 4.76, "O": -2.19, "Si": 3.33, "Zn": 2.16}}, "run_times": ["r²SCAN+rVV10 relaxation, perturbation theory with a field and Allen–Feldman sums in our DFT code (102 atoms): 775 s on 16 vCPUs (AMD EPYC)."]}